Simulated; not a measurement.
{"formula": "HfMo2O8", "space_group": "P-3m1", "property": "Seebeck coefficient against doping and temperature", "of": {"carriers": "holes"}, "method": {"name": "Boltzmann equation at a constant relaxation time, on HSE06's bands with spin–orbit coupling, as our own script fitted them to its levels and r²SCAN's", "program": "The DFT code and BoltzTraP2 26.3.1", "known_error": "In our only tests with gaps over 1 eV in r²SCAN, on three oxides and TiCoSb, whose gaps reach 2.2 eV, it fell short of all 14 measured coefficients, typically by a third."}, "notes": ["BoltzTraP2 interpolated the bands from 65 k-points that symmetry leaves distinct, and misses further points near the edges by about 3 meV.", "Each mass is that of one parabolic band with as many holes and the same conductivity or Seebeck coefficient.", "The values without an axis are for grains of all orientations side by side.", "While one sign of carrier conducts, the coefficient depends on how the relaxation time changes with energy, and not on its length. The second set of values has scattering in proportion to the density of states, which in doped crystals missed measurements by more, nearly always falling short, and sometimes had the wrong sign.", "Doping only moves the Fermi level in the static crystal's bands, which is crude at 10²¹ per cm³. Phonon drag and polarons are left out, and whether the crystal can be so doped or so heated isn't calculated.", "The remaining notes are on the crystal's structure and ground state.", "In a wide-gap oxide of Ti, V, Nb, Ta, Mo or W, the gap in r²SCAN+rVV10 is typically 0 to 15% below the measured edge of absorption, by our tests."], "caution": "Some of these results are doubtful; see the notes after them.", "structure": {"cell": {"a": 5.878, "c": 5.637}, "sites": [["Hf", "1a", 0, 0, 0], ["Mo", "2d", "1/3", "2/3", 0.3065], ["O", "2d", "1/3", "2/3", 0.6082], ["O", "6i", 0.1669, 0.8331, 0.2066]], "relaxed_in": "r²SCAN+rVV10", "starting_structure": "a calculated one from the Open Quantum Materials Database"}, "values": {"net_doping_per_cm3": [1e+18, 1e+19, 1e+20, 1e+21], "seebeck_coefficient_microvolt_per_K": {"300 K": [771, 573, 375, 184], "600 K": [845, 647, 449, 252], "900 K": [889, 690, 492, 295]}, "seebeck_coefficient_with_scattering_by_density_of_states_microvolt_per_K": {"300 K": [716, 518, 322, 140], "600 K": [809, 611, 413, 220], "900 K": [863, 665, 467, 272]}, "seebeck_coefficient_by_axis_microvolt_per_K": {"a": {"300 K": [769, 570, 373, 181], "600 K": [843, 645, 447, 251], "900 K": [890, 692, 493, 297]}, "c": {"300 K": [777, 579, 381, 191], "600 K": [850, 652, 453, 257], "900 K": [886, 688, 490, 292]}}, "conductivity_over_relaxation_time_1e18_per_ohm_m_s": {"300 K": [0.0074, 0.074, 0.73, 6.6], "600 K": [0.005, 0.05, 0.49, 4.7], "900 K": [0.0039, 0.039, 0.39, 3.8]}, "conductivity_over_relaxation_time_by_axis_1e18_per_ohm_m_s": {"a": {"300 K": [0.008, 0.08, 0.79, 7.1], "600 K": [0.0053, 0.053, 0.53, 5.0], "900 K": [0.0041, 0.041, 0.41, 4.0]}, "c": {"300 K": [0.0061, 0.061, 0.6, 5.5], "600 K": [0.0043, 0.043, 0.43, 4.1], "900 K": [0.0034, 0.034, 0.34, 3.3]}}, "fermi_level_below_the_valence_band_top_eV": {"300 K": [-0.18, -0.12, -0.06, 0.01], "600 K": [-0.41, -0.29, -0.17, -0.04], "900 K": [-0.66, -0.48, -0.3, -0.12]}, "conductivity_mass_in_electron_masses": {"300 K": [3.8, 3.8, 3.9, 4.3], "600 K": [5.7, 5.7, 5.7, 6.0], "900 K": [7.2, 7.2, 7.3, 7.5]}, "seebeck_mass_in_electron_masses": {"300 K": [8.6, 8.6, 8.6, 8.3], "600 K": [7.6, 7.6, 7.6, 7.5], "900 K": [7.1, 7.1, 7.1, 7.0]}, "highest_power_factor_over_relaxation_time_1e10_W_per_m_K2_s": {"300 K": 22, "600 K": 30, "900 K": 33}, "doping_at_that_power_factor_per_cm3": {"300 K": 1e+21, "600 K": 1e+21, "900 K": 1e+21}, "seebeck_coefficient_at_that_power_factor_microvolt_per_K": {"300 K": 184, "600 K": 252, "900 K": 295}, "gap_of_these_bands_eV": 4.73}, "ground_state": {"method": "r²SCAN+rVV10", "program": "dft", "energy_above_hull_meV_per_atom": 27, "magnetic_order": "none"}, "notes_on_the_results": {"notes": ["The bands are r²SCAN's, corrected by a fit to HSE06's own levels at 38 k-points. Near the edges the fit misses a point that is left out of it by about 2 meV, on average.", "The bands have a gap of 4.73 eV, against a gap of 3.71 eV in r²SCAN with spin–orbit coupling.", "Within 0.3 eV of their top, the valence bands have maxima at a point near k = (0, 0.36, 0.18) (6 valleys), at Γ (one valley, shared by 2 bands, 0.08 eV lower), at Γ (one valley, shared by 2 bands, 0.12 eV lower), at L (3 valleys, 0.21 eV lower) and further off at other points. Here k is in the reciprocal axes of the conventional cell. Valleys with a barrier of under 15 meV between them count as one.", "The highest power factor is sought among the dopings of 10¹⁷ to 10²¹ per cm³ that give the coefficient the carriers' own sign, and leave the Fermi level within 0.5 eV of the gap. At 300, 600 and 900 K it is still rising at one of those limits.", "The remaining notes are on the crystal's structure and ground state.", "The crystal lies 27 meV per atom above another structure of this formula, one from the Materials Project in space group C2/c."]}, "run_times": {"this_property": ["r²SCAN single point, 2 runs (11 atoms): 7 s (4×4×4 k-mesh) and 10 s (336 k-points) on 4 vCPUs (AMD EPYC).", "r²SCAN single point with band energies, 3 runs (11 atoms, 4×4×4 k-mesh): from 7 s (bands at 15 k-points) to 10 s (bands at 52 k-points) on 4 vCPUs (AMD EPYC), summing to 24 s.", "r²SCAN+SOC single point with band energies, 2 runs (11 atoms, 4×4×4 k-mesh): 10 s (bands at 42 k-points) and 30 s (bands at 63 k-points) on 16 vCPUs (AMD EPYC).", "r²SCAN+SOC single point with band energies (11 atoms, 4×4×4 k-mesh, bands at 7 k-points): 15 s on 4 vCPUs (AMD EPYC).", "Gaussian-process model of a hybrid's correction to the bands, 3 runs: 1 to 2 s each on 4 vCPUs (AMD EPYC), summing to 4 s.", "HSE06+SOC single point with band energies, 2 runs (11 atoms, 3×3×3 k-mesh, light settings): 84 s (bands at 13 k-points) and 1.7 min (bands at 18 k-points) on 16 vCPUs (AMD EPYC).", "BoltzTraP2, band interpolation and Boltzmann transport (11 atoms, 12 bands, 65 irreducible k-points): 4 s on 4 vCPUs (AMD EPYC).", "BoltzTraP2, band interpolation and search for valleys (11 atoms, 12 bands, 65 irreducible k-points): 2 s on 4 vCPUs (AMD EPYC).", "Together these used 64 vCPU-minutes."]}}